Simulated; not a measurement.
{"formula": "SrSnO3", "space_group": "Imma", "property": "point defect", "of": {"defect": "N on O's site", "site": ["O", "8g", 0.25, 0.0402, 0.25]}, "method": {"name": "r²SCAN supercell at one k-point, searched from several starting structures in PBEsol, corrected for its size, and set against HSE06's band edges, with the energies of the states that are stable or nearly so from a larger supercell of 130 atoms", "program": "VASP 6.6.1, with our DFT code for the band edges and the permittivity, and pydefect 0.10.1 for the correction", "known_error": "Twenty-four acceptors' levels were 0.26 eV from measured ones on average, and mostly too deep; formation energies were 0.5 eV off for Schottky and Frenkel pairs, nearly all in halides, and a like calculation of neutral oxygen vacancies was 0.8 eV off; those tests had no larger supercell, with which 21 acceptors' error fell from 0.22 to 0.16 eV."}, "notes": ["N₂ and O₂ are taken as no richer than at 1000 K and 1 bar, and all else is at 0 K.", "Each charge's spin was chosen at a k-point that splits degenerate levels, and in PBEsol unless another came close there, so a higher one may be the true one. Only the nearest neighbours are listed, so longer bonds may be left out. An element's sites are numbered in the order in which the structure lists them. HSE06 often makes so wide a gap too narrow, by a few tenths of an eV or, in the widest, by over 2 eV, so levels may lie further from one edge or both than is given, and one just inside the true gap may be missed. The edges' error also passes into the formation energies of charged states, and of those with a shallow or localised carrier.", "The remaining notes are on the crystal's structure and ground state.", "The gap in r²SCAN is typically 20 to 30% too narrow, by our tests."], "caution": "Some of these results are doubtful; see the notes after them.", "structure": {"cell": {"a": 5.717, "b": 8.051, "c": 5.763}, "sites": [["Sr", "4e", 0, 0.25, 0.4927], ["Sn", "4a", 0, 0, 0], ["O", "4e", 0, 0.25, 0.9268], ["O", "8g", 0.25, 0.0402, 0.25]], "relaxed_in": "r²SCAN", "starting_structure": "a calculated one from the Materials Project"}, "values": {"host_band_gap_eV": 3.47, "stable_charges": [1, 0, -1], "transition_levels": [{"charges": "+1/0", "above_valence_band_eV": 1.38, "below_conduction_band_eV": 2.09}, {"charges": "0/-1", "above_valence_band_eV": 2.33, "below_conduction_band_eV": 1.14}], "formation_energy_with_fermi_level_at_valence_band_top_eV": {"+1": 1.6, "0": 2.98, "-1": 5.31}, "formation_energy_with_fermi_level_in_mid_gap_eV": 2.98, "growth_for_these_energies": {"favours_the_defect": "most", "chemical_potentials_from_elements_at_0_K_eV": {"N": -1.03, "O": -3.14}, "in_equilibrium_with": ["N₂ gas at 1000 K and 1 bar", "elemental Sn", "solid Sr₃Sn₂O₇ from the Materials Project"]}, "unpaired_electrons": {"+1": 2, "0": 1, "-1": 0}, "capture_of_a_carrier": {"charge_before": -1, "captures": "hole", "zero_phonon_line_eV": 2.33, "relaxation_energy_eV": 1.01, "mean_phonon_energy_meV": 47, "huang_rhys_factor": 21.3, "classical_barrier_to_nonradiative_capture_eV": 0.43, "emission_peak_if_radiative_eV": 1.32, "emission_width_at_300_K_eV": 0.6}}, "ground_state": {"method": "r²SCAN", "program": "our DFT code", "energy_above_hull_meV_per_atom": 0, "magnetic_order": "none"}, "notes_on_the_results": {"notes": ["The perfect crystal gains by a distortion that a defect or a carrier set off in another calculation, so it is probably unstable at 0 K, and these numbers are for the undistorted form.", "Charges from +1 to −1 were calculated, in a supercell of 60 atoms whose images lie 9.9 Å apart. There, at one mean-value k-point, away from Γ, VASP relaxed 29 defect structures with PBEsol, and then, with r²SCAN, the best at each charge that the defect held. A relaxation stops, often at its first step in the second functional, once it is predicted to gain under 4 meV more in the first or 8 meV in the second, and that gain is counted. One that runs out of steps may have up to 50 meV left. The size correction (after Kumagai and Oba) uses a static permittivity of 13 to 22 by axis. Each of two sites of O had its own search through the charges. The numbers here are for the site O2, on which the defect costs least in r²SCAN, to within 0.05 eV, at a charge of 0.", "Aligned by the mean electrostatic potential, HSE06's valence-band top lies 0.81 eV below r²SCAN's, and its conduction-band bottom 0.08 eV above r²SCAN's, whose gap is 2.58 eV with the supercell's settings. These values leave out spin–orbit coupling, which hardly changes the ground state's gap. Unless it is said below, a deep level stays put while those edges move, so its depth changes by that edge's shift.", "With r²SCAN, VASP also relaxed the states that are stable or nearly so in a larger supercell, of 130 atoms whose images lie 12.7 Å apart, and corrected them likewise. That changed their energies by 0.00 eV at +1, −0.01 eV at 0 and −0.01 eV at −1. The results include those changes, while the structures, the relaxation that follows a capture and any other state's energy are the first cell's. Counting from the valence-band top, the first cell alone gave (+1/0) at 1.39 eV; (0/−1) at 2.33 eV.", "At a charge of −1, it has 2 Sn at 2.01 Å and 2 Sr at 2.59 Å, where O had 2 Sn at 2.06 Å and 2 Sr at 2.62 Å. At a charge of 0, with one unpaired electron and 77% of the atoms' spin on one N, it has 2 Sn at 2.09 Å and 4 Sr at 2.72 to 3.04 Å, where O had 2 Sn at 2.06 Å and 4 Sr at 2.62 to 3.11 Å. At a charge of +1, with two unpaired electrons and 72% of the atoms' spin on one N, it has 2 Sn at 2.16 Å and 4 Sr at 2.86 to 3.08 Å, where O had 2 Sn at 2.06 Å and 4 Sr at 2.62 to 3.11 Å.", "At a charge of −1 the defect can capture a hole from the valence-band top, which frees 2.33 eV. The atoms then move, by 2.6 amu^½ Å in mass-weighted distance, and give 1.01 eV to phonons, so the emission peaks at 1.32 eV. Of that relaxation, 0.40 eV is the correction for the cell's size, mostly for the ions' polarisation beyond it. The motion and its forces are only those within the cell. By the forces that set off that motion, the phonons' mean energy is 47 meV, and so the Huang–Rhys factor is 21. That makes the band 0.51 eV wide at half its height in the cold, and 0.60 eV at 300 K. The two states' parabolas cross 0.43 eV up, which is the classical barrier to capture without light. Any error in HSE06's gap passes into these energies. Stiff modes rule the phonons' mean energy, so the Huang–Rhys factor is a lower bound. The hole is taken from its band's edge, though by this method it first traps itself in this crystal, by 0.40 eV, which would lower the zero-phonon line by as much. In our tests in GaN, this method's emission peaks were 0.15 to 0.9 eV too low.", "At a charge of +1 at least one starting structure didn't settle, or rearranged the whole cell, and is left out.", "The levels on the other site are only for information, and are from r²SCAN's energies in the first supercell, counted from HSE06's valence-band top. On O1 it costs as much in mid-gap, and has (+1/0) at 1.35 eV; (0/−1) at 2.36 eV.", "Another form of this crystal is 4 meV per atom lower, so this one may be unstable to a distortion that this supercell can't hold."]}, "run_times": {"this_property": ["Our DFT code, r²SCAN single point (10 atoms, 4×4×4 k-mesh): 7 s on 4 vCPUs (AMD EPYC).", "Our DFT code, HSE06 single point with band energies (10 atoms, 4×4×4 k-mesh, bands at 1 k-point): 32 s on 16 vCPUs (AMD EPYC).", "Our DFT code, r²SCAN single point with band energies (10 atoms, 5×5×5 k-mesh, bands at 4 k-points): 8 s on 4 vCPUs (AMD EPYC).", "Our DFT code, r²SCAN DFPT Γ-point phonons, permittivity and Born charges with their ground state (10 atoms, 5×5×5 k-mesh, further k-points of its own for the field's response): 25 s on 16 vCPUs (AMD EPYC).", "pydefect, finite-size charge corrections, 29 runs: 2 to 3 s each on 4 vCPUs (AMD EPYC), summing to 66 s.", "Its runs, timed or not, include those on the perfect crystal, and any on an element, but not those behind its hull of competing phases."]}}